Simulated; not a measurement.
{"formula": "Ag3BO3", "space_group": "R-3c", "property": "point defect", "of": {"defect": "interstitial H"}, "method": {"name": "r²SCAN supercell at one k-point, searched from several starting structures in PBEsol, corrected for its size, and set against HSE06's band edges", "program": "VASP 6.6.1, with our DFT code for the band edges and the permittivity, and pydefect 0.10.1 for the correction"}, "notes": ["Charges from +1 to −1 were calculated, in a supercell of 56 atoms whose images lie 9.9 Å apart. There, at one mean-value k-point, away from Γ, VASP relaxed ten defect structures with PBEsol, and then, with r²SCAN, the best at each charge that the defect held. A relaxation stops, often at its first step in the second functional, once it is predicted to gain under 4 meV more in the first or 8 meV in the second, and that gain is counted. One that runs out of steps may have up to 50 meV left. The size correction (after Kumagai and Oba) uses a static permittivity of 9.0 to 14.2 by axis.", "Only its likeliest places were calculated, so a lower one may have been missed. Only the nearest neighbours are listed, so longer bonds may be left out.", "The remaining notes are on the crystal's structure and ground state.", "r²SCAN puts Cu's and Ag's filled d levels too high, so such a compound's gap is typically 0.8 to 1.5 eV too narrow, and can close."], "caution": "Some of these results are doubtful; see the notes after them.", "values": {"stable_charges": null, "transition_levels": null, "formation_energy_with_fermi_level_at_valence_band_top_eV": null, "formation_energy_with_fermi_level_in_mid_gap_eV": null}, "structure": {"cell": {"a": 9.93, "c": 13.399}, "sites": [["Ag", "36f", 0.0025, 0.4945, 0.1232], ["B", "12c", 0, 0, 0.1252], ["O", "36f", 0.0093, 0.143, 0.1247]], "relaxed_in": "r²SCAN", "starting_structure": "a measured one from the Crystallography Open Database"}, "ground_state": {"method": "r²SCAN", "program": "our DFT code", "energy_above_hull_meV_per_atom": 0, "magnetic_order": "none"}, "notes_on_the_results": {"notes": ["The band edges are HSE06's, by our DFT code, 2.2 eV apart. Aligned by the mean electrostatic potential, HSE06's valence-band top lies 0.73 eV below r²SCAN's, and its conduction-band bottom 0.28 eV above r²SCAN's, whose gap is 1.20 eV with the supercell's settings. Unless it is said below, a deep level stays put while those edges move, so its depth changes by that edge's shift.", "The defect's levels aren't settled, since at a charge of −1 the whole cell rearranged. Started from the same rearrangement, the perfect supercell gains nothing that matters in PBEsol, so the rearrangement is the defect's own, and reaches too far for this cell.", "The study goes on without counting those runs of the defect, so none of the numbers below is settled. As the Fermi level rises through the gap, the defect's charge goes from +1 to −1. (+1/−1) lies 2.02 eV above the valence-band top and 0.20 eV below the conduction-band bottom. It takes more than one electron at once (negative U), and there the charge 0 lies 0.13 eV higher by a hydrogen-like estimate.", "At a charge of +1, it has 1 O at 0.97 Å, and one Ag atom has moved 1.4 Å away from it. At a charge of −1, it has 2 Ag at 1.68 to 1.71 Å, and one O atom has moved 1.1 Å away from it.", "Formation energy, not settled: 1.21 eV with the Fermi level in mid-gap (0.10 eV at the valence-band top and 1.92 eV at the conduction-band bottom), with a chemical potential, counted from the element at 0 K, of −1.41 eV for H, in equilibrium with solid Ag₃O from the Materials Project, solid Ag₃B₅O₉ from the Materials Project and solid H₃BO₃ from the Materials Project. By these energies the crystal can't form from O₂ at 1000 K and 1 bar (−1.10 eV for O), so the growth that needs the least of that gas is taken, whether or not it is the best. Steam and other gaseous compounds are counted only as solids at 0 K, so in a crystal that hydrogen reduces easily the true energy is higher. From H₂ gas at 1000 K and 1 bar, whatever else that would form, H⁺ costs −0.60 eV with the Fermi level at the valence-band top.", "At a charge of −1 at least one starting structure didn't settle, or rearranged the whole cell, and is left out.", "These further numbers aren't settled. Another state at a charge of −1 isn't counted, since the whole cell rearranged. If it is counted, then by r²SCAN's own states, at +1, 0 and −1, (+1/−1) lies 0.43 eV below the conduction-band bottom."], "on_the_method": {"known_error": "This sort of defect wasn't checked systematically, but donors' levels deeper than 0.1 eV were 0.4 eV from measured ones on average, and anion vacancies' 0.6 eV; formation energies were 0.5 eV off for Schottky and Frenkel pairs, nearly all in halides, and a like calculation of neutral oxygen vacancies was 0.8 eV off."}}, "run_times": {"this_property": ["Our DFT code, r²SCAN single point (28 atoms, 32 k-points): 12 s on 4 vCPUs (AMD EPYC).", "Our DFT code, HSE06 single point with band energies (28 atoms, 50 k-points, bands at 2 k-points): 3.4 min on 16 vCPUs (AMD EPYC).", "Our DFT code, r²SCAN single point with band energies (28 atoms, 54 k-points, bands at 4 k-points): 17 s on 4 vCPUs (AMD EPYC).", "Our DFT code, r²SCAN DFPT Γ-point phonons, permittivity and Born charges with their ground state (28 atoms, 80 k-points, further k-points of its own for the field's response): 3.0 min on 16 vCPUs (AMD EPYC).", "pydefect, finite-size charge corrections, 11 runs: 2 to 3 s each on 4 vCPUs (AMD EPYC), summing to 32 s.", "Its runs, timed or not, include those on the perfect crystal, and any on an element, but not those behind its hull of competing phases."]}}